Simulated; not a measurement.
{"formula": "C14H8Cl5O3PS", "space_group": "P-1", "property": "spin–orbit splittings at the band edges", "method": {"name": "r²SCAN with spin–orbit coupling", "program": "dft", "known_error": "In our tests on 11 semiconductors with no atom heavier than tellurium, r²SCAN's split-off energies were typically 5% under the measured ones (in Carrier and Wei, arXiv:cond-mat/0403409), while its gaps are usually too narrow, and its spin splittings have had only one test against measurement (Sakano et al., arXiv:1205.3005)."}, "notes": ["The bands, and so the gap, were made self-consistent with spin–orbit coupling, with no atom moved.", "The crystal has an inversion, which with time reversal keeps every level twofold, so no band's spins are split.", "Coordinates of k are in the reciprocal axes of the conventional cell.", "The remaining notes are on the crystal's structure and ground state.", "In a crystal of molecules, the gap in r²SCAN+rVV10 was typically 35 to 45% narrower than by G₀W₀ in our tests."], "values": {"r²SCAN_gap_without_the_coupling_eV": 3.69, "r²SCAN_gap_with_the_coupling_eV": 3.69, "valence_top_at": "Γ", "conduction_bottom_at": "near k = (0.08, 0.13, −0.5)", "valence_spin_splitting_meV": 0, "valence_spin_splitting_coefficient_α_eV_Å": 0, "conduction_spin_splitting_meV": 0, "conduction_spin_splitting_coefficient_α_eV_Å": 0}, "structure": {"cell": {"a": 9.259, "b": 10.436, "c": 10.402, "alpha": 100.77, "beta": 100.2, "gamma": 113.4}, "sites": [["C", "2i", 0.0233, 0.412, 0.3581], ["C", "2i", 0.0574, 0.1945, 0.3255], ["C", "2i", 0.0748, 0.8749, 0.7908], ["C", "2i", 0.1076, 0.3365, 0.4007], ["C", "2i", 0.1088, 0.6559, 0.7584], ["C", "2i", 0.1263, 0.0292, 0.8692], ["C", "2i", 0.1572, 0.7974, 0.8343], ["C", "2i", 0.1882, 0.6988, 0.2063], ["C", "2i", 0.2331, 0.8014, 0.3303], ["C", "2i", 0.2635, 0.1451, 0.8293], ["C", "2i", 0.2574, 0.6025, 0.1957], ["C", "2i", 0.3433, 0.8094, 0.4443], ["C", "2i", 0.3694, 0.611, 0.3091], ["C", "2i", 0.4125, 0.713, 0.4334], ["H", "2i", 0.0621, 0.5242, 0.413], ["H", "2i", 0.0997, 0.6936, 0.1194], ["H", "2i", 0.1769, 0.0458, 0.9774], ["H", "2i", 0.2126, 0.387, 0.4899], ["H", "2i", 0.2245, 0.5217, 0.0998], ["H", "2i", 0.2589, 0.8482, 0.9259], ["H", "2i", 0.3749, 0.89, 0.5402], ["H", "2i", 0.4988, 0.7172, 0.5212], ["P", "2i", 0.1735, 0.0103, 0.2625], ["O", "2i", 0.0106, 0.9363, 0.1394], ["O", "2i", 0.1434, 0.1211, 0.3702], ["O", "2i", 0.1618, 0.8963, 0.3463], ["S", "2i", 0.3676, 0.0881, 0.205], ["Cl", "2i", 0.2021, 0.1413, 0.6571], ["Cl", "2i", 0.214, 0.5607, 0.8097], ["Cl", "2i", 0.3188, 0.3199, 0.9393], ["Cl", "2i", 0.4364, 0.1081, 0.8536], ["Cl", "2i", 0.4543, 0.4896, 0.2963]], "relaxed_in": "r²SCAN+rVV10", "starting_structure": "a measured one from the Crystallography Open Database"}, "ground_state": {"method": "r²SCAN+rVV10", "program": "dft", "energy_above_hull_meV_per_atom": 263, "magnetic_order": "none"}, "notes_on_the_results": {"notes": ["Without the coupling, neither edge is a threefold level that lies clear of the other bands, so no split-off energy is given.", "The remaining notes are on the crystal's structure and ground state.", "Its volume ends 6% smaller than in the measured structure from which it began. The calculation leaves out thermal and zero-point expansion."]}, "run_times": {"this_property": ["r²SCAN single point, 2 runs (64 atoms): 9 s (12 k-points) and 18 s (48 k-points) on 16 vCPUs (AMD EPYC).", "r²SCAN single point with band energies, 3 runs (64 atoms, 12 k-points): from 20 s (bands at 45 k-points) to 30 s (bands at 67 k-points) on 16 vCPUs (AMD EPYC), summing to 75 s.", "r²SCAN+SOC single point with band energies (64 atoms, 12 k-points, with a search for the band edges over many further k-points): 27 s on 16 vCPUs (AMD EPYC).", "Together these used 34 vCPU-minutes."]}}